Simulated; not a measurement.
{"formula": "Na2NiGaF7", "space_group": "Imma", "property": "phonon spectrum", "method": {"name": "harmonic phonons by finite displacements in r²SCAN+U", "program": "Our DFT code for the forces and phonopy 4.13 for the interpolation, with our own scripts for the force constants and sums", "known_error": "In our tests of r²SCAN, 11 of 136 crystals with a measured structure had an imaginary mode, and in 7 crystals whose lowest mode was at 20i to 73i cm⁻¹, VASP's lay within 9 cm⁻¹ of it."}, "notes": ["The force constants are from frozen waves at 5 distinct wavevectors, on a superlattice that is at least 14 Å across.", "The LO–TO splitting is from Born charges and ε∞ found by perturbation theory in our DFT code with PBEsol+U, on the crystal as relaxed in PBEsol+U, with a U of 6.2 eV on Ni, so the longitudinal modes and the highest frequency are less sure than the rest.", "The optical frequencies at Γ are without the shift of the longitudinal modes.", "The zone's boundary is listed only where a wave doubles the cell.", "The dispersion's lines are in the reciprocal axes of the conventional cell, and run from Γ up to the wave that doubles the primitive cell. A point with * is interpolated, which is least sure for the lowest branches, and can make a real mode imaginary. At ζ = 0 the longitudinal modes have their shift for that direction.", "A negative frequency is an imaginary one.", "Wavevectors q are in the reciprocal axes of the conventional cell. After ≡ comes the shortest equivalent one.", "The remaining notes are on the crystal's structure and ground state.", "In our tests on five chlorides and bromides, the gap in r²SCAN with a U was up to 1.5 eV too narrow. We have tested no fluoride, whose gap may be several eV too narrow.", "r²SCAN+U can choose the wrong magnetic order, or give one to a crystal that really has none."], "caution": "Some of these results are doubtful; see the notes after them.", "values": {"has_imaginary_modes": true, "most_imaginary_frequency_cm-1": -33, "most_imaginary_at": "q = (0, 0, 1) ≡ (0, 1, 0)", "highest_frequency_cm-1": 620, "optical_frequencies_at_gamma_cm-1": [3, 29, 36, 54, 97, 98, 101, 107, 112, 114, 115, 121, 129, 132, 137, 138, 140, 149, 156, 163, 174, 175, 179, 180, 191, 194, 194, 197, 224, 224, 226, 233, 236, 240, 251, 256, 279, 285, 299, 300, 312, 315, 317, 320, 354, 356, 393, 394, 397, 397, 414, 419, 440, 455, 467, 497, 528, 533, 559, 565, 575, 580, 603], "highest_longitudinal_frequency_at_gamma_cm-1": 607, "frequencies_at_zone_boundary_cm-1": {"q = (0, 0, 1) ≡ (0, 1, 0)": [-33, 18, 27, 62, 78, 82, 91, 91, 105, 105, 109, 111, 115, 115, 116, 134, 136, 139, 139, 141, 143, 154, 156, 160, 170, 174, 186, 193, 213, 213, 218, 228, 240, 245, 251, 252, 252, 259, 268, 276, 288, 292, 294, 316, 316, 318, 320, 330, 339, 368, 376, 386, 407, 433, 453, 455, 457, 466, 472, 513, 521, 546, 602, 602, 604, 618], "q = (1/2, 1/2, 0)": [15, 15, 56, 56, 70, 70, 78, 78, 91, 91, 107, 107, 117, 117, 133, 133, 139, 139, 139, 139, 158, 158, 163, 163, 169, 169, 183, 183, 202, 202, 220, 220, 228, 228, 257, 257, 271, 271, 276, 276, 284, 284, 294, 294, 312, 312, 339, 339, 354, 354, 382, 382, 421, 421, 458, 458, 466, 466, 486, 486, 550, 550, 590, 590, 609, 609], "q = (0, 1/2, 1/2)": [18, 34, 62, 67, 68, 69, 69, 74, 93, 96, 101, 102, 104, 111, 118, 132, 133, 142, 146, 148, 155, 159, 174, 175, 177, 182, 183, 190, 192, 206, 213, 227, 230, 231, 234, 247, 248, 263, 279, 279, 285, 299, 302, 306, 312, 322, 326, 326, 350, 354, 396, 402, 410, 412, 421, 460, 476, 480, 498, 508, 534, 564, 568, 600, 601, 606], "q = (1/2, 0, 1/2)": [19, 20, 36, 40, 52, 67, 82, 84, 92, 98, 117, 118, 119, 124, 130, 133, 134, 136, 142, 142, 149, 156, 167, 167, 168, 174, 187, 188, 192, 216, 222, 224, 225, 236, 247, 258, 264, 266, 275, 279, 280, 295, 296, 308, 309, 315, 318, 319, 335, 369, 380, 398, 404, 411, 456, 460, 462, 470, 495, 518, 544, 555, 556, 592, 611, 618]}, "dispersion_cm-1": {"(ζ, 0, 0)": {"ζ = 0": [0, 0, 0, 3, 31, 36, 54, 97, 98, 101, 107, 114, 114, 115, 121, 129, 132, 138, 139, 149, 154, 156, 163, 174, 175, 179, 191, 194, 194, 195, 197, 224, 226, 233, 236, 240, 251, 256, 265, 279, 285, 299, 300, 312, 315, 317, 320, 354, 356, 393, 397, 397, 409, 414, 419, 440, 455, 467, 528, 533, 540, 559, 565, 580, 603, 607], "ζ = 1/2*": [-3, 27, 38, 44, 51, 59, 77, 89, 96, 101, 105, 107, 117, 119, 122, 133, 140, 142, 144, 151, 152, 157, 161, 166, 171, 173, 176, 187, 198, 203, 208, 231, 233, 237, 237, 250, 266, 269, 271, 281, 285, 296, 307, 307, 308, 308, 321, 337, 351, 367, 368, 389, 413, 432, 451, 457, 457, 474, 496, 503, 521, 553, 591, 593, 600, 619], "ζ = 1": [-33, 18, 27, 62, 78, 82, 91, 91, 105, 105, 109, 111, 115, 115, 116, 134, 136, 139, 139, 141, 143, 154, 156, 160, 170, 174, 186, 193, 213, 213, 218, 228, 240, 245, 251, 252, 252, 259, 268, 276, 288, 292, 294, 316, 316, 318, 320, 330, 339, 368, 376, 386, 407, 433, 453, 455, 457, 466, 472, 513, 521, 546, 602, 602, 604, 618]}, "(0, ζ, 0)": {"ζ = 0": [0, 0, 0, 3, 29, 54, 66, 97, 98, 101, 111, 112, 115, 121, 127, 129, 132, 137, 138, 140, 149, 156, 170, 174, 175, 179, 180, 194, 194, 197, 198, 224, 224, 233, 236, 240, 249, 251, 256, 279, 297, 299, 300, 312, 315, 317, 349, 354, 360, 393, 394, 397, 397, 414, 419, 440, 455, 467, 497, 533, 559, 565, 575, 580, 598, 603], "ζ = 1/2*": [7, 25, 43, 54, 70, 77, 83, 84, 84, 103, 103, 111, 115, 119, 122, 131, 134, 135, 144, 146, 147, 151, 152, 163, 165, 180, 185, 199, 206, 208, 220, 223, 228, 230, 237, 248, 253, 261, 276, 280, 282, 291, 296, 297, 318, 319, 340, 340, 369, 374, 384, 387, 413, 414, 426, 448, 463, 464, 504, 511, 522, 564, 592, 599, 602, 604], "ζ = 1": [-33, 18, 27, 62, 78, 82, 91, 91, 105, 105, 109, 111, 115, 115, 116, 134, 136, 139, 139, 141, 143, 154, 156, 160, 170, 174, 186, 193, 213, 213, 218, 228, 240, 245, 251, 252, 252, 259, 268, 276, 288, 292, 294, 316, 316, 318, 320, 330, 339, 368, 376, 386, 407, 433, 453, 455, 457, 466, 472, 513, 521, 546, 602, 602, 604, 618]}, "(0, 0, ζ)": {"ζ = 0": [0, 0, 0, 29, 35, 36, 54, 97, 101, 107, 112, 114, 115, 117, 129, 132, 133, 137, 140, 148, 149, 156, 163, 174, 179, 180, 183, 191, 194, 195, 197, 224, 224, 226, 233, 236, 248, 251, 256, 280, 285, 299, 300, 315, 317, 320, 320, 355, 356, 394, 397, 397, 414, 419, 420, 440, 455, 497, 507, 528, 559, 565, 569, 575, 580, 603], "ζ = 1/2*": [24, 37, 49, 51, 55, 60, 69, 84, 97, 99, 111, 112, 113, 120, 121, 130, 132, 135, 138, 150, 151, 154, 168, 174, 177, 181, 183, 190, 198, 211, 214, 222, 236, 237, 237, 240, 256, 266, 272, 276, 280, 290, 292, 310, 313, 316, 325, 338, 344, 373, 385, 399, 408, 422, 425, 452, 461, 489, 501, 520, 533, 553, 576, 593, 604, 606], "ζ = 1": [-33, 18, 27, 62, 78, 82, 91, 91, 105, 105, 109, 111, 115, 115, 116, 134, 136, 139, 139, 141, 143, 154, 156, 160, 170, 174, 186, 193, 213, 213, 218, 228, 240, 245, 251, 252, 252, 259, 268, 276, 288, 292, 294, 316, 316, 318, 320, 330, 339, 368, 376, 386, 407, 433, 453, 455, 457, 466, 472, 513, 521, 546, 602, 602, 604, 618]}}, "density_of_states": {"bin_width_cm-1": 40, "percent_of_modes": [3, 7, 10, 13, 10, 9, 8, 10, 5, 4, 4, 5, 3, 3, 3, 3], "percent_imaginary": 0.6}, "mean_frequency_cm-1": null, "zero_point_energy_meV_per_atom": null, "vibrational_entropy_J_per_K_mol_atoms": null, "isochoric_heat_capacity_J_per_K_mol_atoms": null}, "structure": {"cell": {"a": 7.131, "b": 10.194, "c": 7.409}, "sites": [["Na", "4a", 0, 0, 0], ["Na", "4c", 0.25, 0.25, 0.25], ["Ni", "4d", 0.25, 0.25, 0.75], ["Ga", "4b", 0, 0, 0.5], ["F", "4e", 0, 0.25, 0.8609], ["F", "8h", 0, 0.0881, 0.2721], ["F", "16j", 0.196, 0.115, 0.563]], "relaxed_in": "r²SCAN+U (U = 2.4 eV on Ni)", "starting_structure": "a calculated one from the Materials Project"}, "ground_state": {"method": "r²SCAN+U", "program": "our DFT code", "energy_above_hull_meV_per_atom": 3, "magnetic_order": "antiferromagnetic"}, "notes_on_the_results": {"notes": ["There are imaginary modes at 1 of the 5 wavevectors that were calculated. The lowest calculated mode is 33i cm⁻¹ at the zone-boundary point q = (0, 0, 1) ≡ (0, 1, 0). It has 46% of its kinetic energy on Na, 42% on F and 11% on Ga. Na moves furthest. So the crystal would distort at 0 K, unless zero-point motion prevents it. Heat can make such a structure stable, which harmonic phonons can't show.", "The sums over the modes don't count as values, since they need every mode to be real. With every imaginary mode, which is 0.6% of all, taken as a real one of the same size, the sums over the zone give a mean frequency of 261 cm⁻¹, a zero-point energy of 48.5 meV per atom, and at 298 K an entropy of 27.2 and a heat capacity of 21.3 J/(K·mol of atoms).", "The forces are those of its calculated antiferromagnetic order at 0 K."]}, "run_times": {"this_property": ["Our DFT code, r²SCAN+U single point, 93 runs (spin-polarised): from 15 s (22 atoms, 4×4×4 k-mesh) to 65 s (44 atoms, 32 k-points) on 16 vCPUs (AMD EPYC), summing to 62 min.", "Our DFT code, PBEsol+U single point (22 atoms, 45 k-points, spin-polarised): 20 s on 4 vCPUs (AMD EPYC).", "Our DFT code, PBEsol+U single point (22 atoms, 144 k-points, spin-polarised): 15 s on 16 vCPUs (AMD EPYC).", "Our DFT code, PBEsol+U relaxation (22 atoms, 45 k-points, spin-polarised, 6 steps): 16 s on 16 vCPUs (AMD EPYC).", "Our DFT code, PBEsol+U single point with band energies, 2 runs (22 atoms, 144 k-points, spin-polarised): 14 s (bands at 5 k-points) and 21 s (bands at 76 k-points) on 16 vCPUs (AMD EPYC).", "Our DFT code, PBEsol+U DFPT permittivity and Born charges with their ground state (22 atoms, 45 k-points, further k-points of its own for the field's response, spin-polarised): 61 s on 16 vCPUs (AMD EPYC).", "phonopy, phonon spectrum and thermal properties from given force constants (22 atoms): 7 s on 4 vCPUs (AMD EPYC).", "phonopy, phonon density of states from given force constants (22 atoms): 3 s on 4 vCPUs (AMD EPYC).", "phonopy, phonon dispersion from given force constants (22 atoms): 2 s on 4 vCPUs (AMD EPYC).", "Together these used 17 vCPU-hours."]}}